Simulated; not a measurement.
{"formula": "Ag2GeF6", "space_group": "P2_1/c", "property": "point defect", "of": {"defect": "F vacancy", "site": ["F", "4e", 0.2872, 0.1852, 0.0399]}, "method": {"name": "r²SCAN supercell at one k-point, searched from several starting structures in PBEsol, corrected for its size, and set against HSE06's band edges", "program": "VASP 6.6.1, with our DFT code for the band edges and the permittivity, and pydefect 0.10.1 for the correction", "known_error": "Seven anion vacancies' levels were 0.6 eV from measured ones on average; formation energies were 0.5 eV off for Schottky and Frenkel pairs, nearly all in halides, and a like calculation of neutral oxygen vacancies was 0.8 eV off."}, "notes": ["Only the nearest neighbours are listed, so longer bonds may be left out.", "The remaining notes are on the crystal's structure and ground state.", "The crystal lies 6 meV per atom above another structure of this formula, one from Alexandria in space group P2_1/c too but with its atoms arranged differently.", "r²SCAN puts Cu's and Ag's filled d levels too high, so such a compound's gap is typically 1 to 2 eV too narrow, and can close."], "caution": "Some of these results are doubtful; see the notes after them.", "values": {"stable_charges": null, "transition_levels": null, "formation_energy_with_fermi_level_at_valence_band_top_eV": null, "formation_energy_with_fermi_level_in_mid_gap_eV": null}, "structure": {"cell": {"a": 5.76, "b": 5.705, "c": 9.539, "beta": 125.2}, "sites": [["Ag", "4e", 0.2754, 0.0441, 0.761], ["Ge", "2a", 0, 0, 0], ["F", "4e", 0.1223, 0.0342, 0.2206], ["F", "4e", 0.2257, 0.7463, 0.0575], ["F", "4e", 0.2872, 0.1852, 0.0399]], "relaxed_in": "r²SCAN", "starting_structure": "a calculated one from the Alexandria database"}, "ground_state": {"method": "r²SCAN", "program": "our DFT code", "energy_above_hull_meV_per_atom": 6, "magnetic_order": "none"}, "notes_on_the_results": {"notes": ["Charges from +1 to −1 were calculated, in a supercell of 72 atoms whose images lie 11.1 Å apart. There, at one mean-value k-point, away from Γ, VASP relaxed six defect structures with PBEsol, and then, with r²SCAN, the best at each charge that the defect held. A relaxation stops, often at its first step in the second functional, once it is predicted to gain under 4 meV more in the first or 8 meV in the second, and that gain is counted. One that runs out of steps may have up to 50 meV left. The size correction (after Kumagai and Oba) uses a static permittivity of 5.7 to 6.5 by axis. Of two sites it is on the one that is lowest at a charge of +1, by 0.09 eV in PBEsol. Its other charges were started only there, and on another site its levels may differ.", "The band edges are HSE06's, by our DFT code, 4.2 eV apart. Aligned by the mean electrostatic potential, HSE06's valence-band top lies 1.11 eV below r²SCAN's, and its conduction-band bottom 0.56 eV above r²SCAN's, whose gap is 2.55 eV with the supercell's settings. Unless it is said below, a deep level stays put while those edges move, so its depth changes by that edge's shift.", "The defect's levels aren't settled, since at a charge of −1 the whole cell rearranged. Started from the same rearrangement, the perfect supercell gains nothing that matters in PBEsol, so the rearrangement is the defect's own, and reaches too far for this cell.", "The study goes on without counting those runs of the defect, so none of the numbers below is settled. That leaves no calculated state at a charge of −1, though one there may be stable. It may lie far lower, so any formation energy below may be far too high, and any charge beyond those that were calculated is a guess. As the Fermi level rises through the gap, the defect's charge goes from +1 to 0. (+1/0) lies 2.60 eV above the valence-band top and 1.63 eV below the conduction-band bottom: its electron traps itself on and around one Ag (one with 6 F neighbours). That comes from the closed shell's own orbital, counted from the band edge, which avoids the self-interaction that spreads such a carrier. This level moves with that edge, so HSE06's shift is no part of its depth. In our tests an electron that spreads this far over its neighbours came out up to 1 eV deeper than in HSE06, where that charge often wasn't stable.", "At a charge of +1, one F atom nearby moves 1.2 Å, to lie between two empty sites, and then has 1 Ge at 1.77 Å. At a charge of 0 the defect has the trapped electron. 26% of its orbital is on one Ag, with 24% on one Ge and 32% in all on four F nearby. The Ag's 6 bonds to F, of 2.38 to 2.58 Å, change by between −0.11 and +0.73 Å. The Ag moves 0.88 Å relative to those neighbours. Of the atoms that hold it, one Ag and one Ge close from 3.86 to 2.63 Å.", "Formation energy, not settled: 1.13 eV with the Fermi level in mid-gap (−0.99 eV at the valence-band top and 1.61 eV at the conduction-band bottom), under the conditions of growth that favour the defect most, with a chemical potential, counted from the element at 0 K, of −2.68 eV for F, in equilibrium with elemental Ag and solid AgGeF₅ from Alexandria. Under the conditions that favour it least, it costs 1.32 eV more. Where the energy is below zero, the defect would form until it had moved the Fermi level.", "At a charge of 0 the defect can capture a hole from the valence-band top, which frees 2.60 eV. Its luminescence isn't settled, since its levels aren't, so these numbers are only for information. The atoms then move, by 16.4 amu^½ Å in mass-weighted distance, and give 1.89 eV to phonons, so the emission peaks at 0.71 eV. Of that relaxation, 0.50 eV is the correction for the cell's size, mostly for the ions' polarisation beyond it. The motion and its forces are only those within the cell. By the forces that set off that motion, the phonons' mean energy is 28 meV, and so the Huang–Rhys factor is 66. That makes the band 0.54 eV wide at half its height in the cold, and 0.77 eV at 300 K. The two states' parabolas cross 0.07 eV up, which is the classical barrier to capture without light. Any error in HSE06's gap passes into these energies.", "At a charge of −1 at least one starting structure didn't settle, or rearranged the whole cell, and is left out. It didn't settle on every site, so a lower one may have been missed.", "These further numbers aren't settled. A state at a charge of −1 isn't counted, since the whole cell rearranged. If it is counted, then by r²SCAN's own states, at +1, 0 and −1, without the trapped one, (+1/−1) lies 1.58 eV below the conduction-band bottom."]}, "run_times": {"this_property": ["Our DFT code, r²SCAN single point (18 atoms, 36 k-points): 12 s on 4 vCPUs (AMD EPYC).", "Our DFT code, r²SCAN single point (18 atoms, 150 k-points): 8 s on 16 vCPUs (AMD EPYC).", "Our DFT code, HSE06 single point (18 atoms, 32 k-points): 63 s on 16 vCPUs (AMD EPYC).", "Our DFT code, r²SCAN single point with band energies (18 atoms, 72 k-points, bands at 4 k-points): 18 s on 4 vCPUs (AMD EPYC).", "Our DFT code, r²SCAN DFPT Γ-point phonons, permittivity and Born charges with their ground state (18 atoms, 60 k-points, further k-points of its own for the field's response): 90 s on 16 vCPUs (AMD EPYC).", "pydefect, finite-size charge corrections, 9 runs: 2 to 4 s each on 4 vCPUs, summing to 27 s.", "Its runs, timed or not, include those on the perfect crystal, and any on an element, but not those behind its hull of competing phases."]}}